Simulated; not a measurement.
{"fragment": "F", "formula": "F", "covered_by": "F*, 18 in the cell, or 14.5 a nm²", "face": "tetragonal WSi₂(112)", "about": "Part of a network of reactions for the thermal atomic layer deposition of WSi2 on itself. The slab was cut from the crystal at rev-vdW-DF2's lattice (a = 3.226, c = 7.858 Å), and is 8.4 Å thick, with its lowest 57% of atoms held and Si outermost. In rev-vdW-DF2 it had the lowest surface energy of 19 endings of 9 low-index faces that aren't polar, each in its smallest cell, at chemical potentials midway between those of the film's equilibria with its two neighbouring solids. In rev-vdW-DF2's tests of this slab with Cl, CO and an adatom, a finer k-mesh than the energies' moved an energy of adsorption by up to 0.005 eV (0.3%), a wider cell (where the site was the same) by 0.04 eV (2.4%), and more held layers by 0.09 eV (5.5%), where the percentages are of those energies' mean size. Its outer atoms shift off their symmetric places, in patterns that lie within 0.02 eV a cell of one another. The film is taken to be this form of the crystal, though it may grow in another, or be amorphous.", "method": "Plane-wave PAW DFT in our DFT code. rev-vdW-DF2 made the structures and vibrations, from starts that learned potentials proposed, and r²SCAN+rVV10, optB88-vdW and RPBE are single points on those structures. optB88-vdW is close kin to rev-vdW-DF2, so their agreement shows little. RPBE has no dispersion, so it binds large fragments too weakly, to the slab and to each other. A star marks what is adsorbed. Energies are electronic, with no zero-point energy unless they say so. PET-MAD ran with D3 dispersion. The slab is W24Si60, with its lowest 48 atoms held, in a cell of 1.24 nm² by 25 Å, with a dipole correction. Its k-mesh is 2×2 shifted for structures and 3×3 for energies, which are extrapolated from a Gaussian smearing of 0.2 eV. Each energy had a search for lower electronic states. rev-vdW-DF2's also tested for a magnet, and the other methods have spin only where it found one. In a bond or a structure the slab's atoms are marked (s) and the layer's (l), and z is from the slab's highest atom under the layer alone. Atoms count as bonded within 1.22 times the sum of their covalent radii plus 0.1 Å, and hollows of different stacking aren't told apart. Wavenumbers are with the slab held still, so by the reduced mass the stretch of a bond to one of its atoms is too low, by up to about half where that atom is much the lighter. The layer is held still too, so the stretch of a heavy atom's bond to one of its light atoms can be several times too low. The layer's copies are spectators, and whatever the equation names is added to them. Every structure has that same count, which stay whole on the slab but are arranged anew, and its energy is taken against the layer alone, as its own search arranged it, which needn't be the lowest way. What is added can squeeze the spectators into the rest of a small cell, which can cost more than on a wide face at this coverage. Only a metal atom that is added, bare or in a complex, may bond to spectators, and not if one of its ligands is their like. Any other bond to one counts as another species, and so as another step. Whether such a layer would form, or last at a process's temperature, isn't tested here.", "the_layer_alone_in_rev-vdW-DF2": {"copies_by_their_bonds": {"F to 1 Si": 12, "F to 1 Si and 1 W": 4, "F to 2 Si": 2}, "it_rebuilds_the_face": "It moves atoms of the slab by up to about 1.5 Å."}, "known_errors": ["Against 9 binding energies of H, O and small molecules on Ru, Rh and Ir, derived from measurements, the mean absolute error was 0.33 eV (29% of the mean size) in rev-vdW-DF2, 0.49 (43%) in r²SCAN+rVV10, 0.33 (29%) in optB88-vdW and 0.29 (25%) in RPBE. In rev-vdW-DF2, all of them were too strong. RPBE's error is mostly that of NH₃ and two alkanes, which it binds too weakly or not at all. In rev-vdW-DF2, 7 differences between them of over 0.2 eV (0.61 on average) were 25% off, and 100% had the right sign. So rev-vdW-DF2 missed our pass mark (0.2 eV and 25%, with differences under 50% off and 85% right in sign). Trends between faces are barely tested. No measured case had a halogen, a precursor or a large ligand, or was on Mo or a compound.", "That check is of clean faces. Among spectators only two values were checked, water's binding among O on Ru and CO's barrier to burning among O on Rh (with 0.44 of a layer, against the measured 0.5), and the mean absolute error was 0.18 eV (20% of the mean size) in rev-vdW-DF2, 0.33 (37%) in r²SCAN+rVV10, 0.18 (21%) in optB88-vdW and 0.27 (30%) in RPBE. These are too few for a pass.", "A lower arrangement may exist. A fragment that is no step's reactant has seldom had such a start.", "Of 161 random states and tops on covered faces, a search twice as long from another seed found one lower by over 0.1 eV for 29 (18%), by 1.12 eV at most, and only a higher one for 25. It found one for 1 of the 2 that had none.", "In 14 random cases with no spin in the narrower cells, VASP's r²SCAN+rVV10 gave the saddles' heights over their two ends within 0.008 eV of this program's on average (1.0% of their mean size), and 0.04 eV at worst."], "search": "The learned potential PET-MAD relaxed 124 starts, and then 96 changes to the lowest. Some were set aside, as one of the slab's atoms left its site (13 starts). Another learned potential relaxed the lowest again. DFT relaxed 5 of the proposed structures.", "reaction": "F(g) → F*", "its_energy_eV": {"covered": {"r²SCAN+rVV10": -4.33, "optB88-vdW": -4.24, "RPBE": -3.32, "signs": "agree"}, "clean": {"rev-vdW-DF2": -5.66, "r²SCAN+rVV10": -5.61, "optB88-vdW": -5.63, "RPBE": -5.26}}, "rise_from_the_clean_face_eV": {"r²SCAN+rVV10": 1.28, "optB88-vdW": 1.39, "RPBE": 1.94, "signs": "agree"}, "in_rev-vdW-DF2": {"bonded": "F to 1 Si", "bonded_on_the_clean_face": "F to 1 Si", "bonds_to_the_slab_Å": {"F1–Si(s)": [1.58]}, "bader_charge_e": -0.82, "work_function_eV": {"the_layer_alone": 6.67, "with_it": 6.5}, "to_the_nearest_spectators_Å": ["F1–F(l) 2.50", "F1–F(l) 2.58", "F1–F(l) 2.69"], "structure_Å": "F1 0.00 0.00 1.16; Si(s) 0.04 0.63 -0.29; F(l) -0.76 2.09 0.02; F(l) 1.51 1.41 -0.39; F(l) 2.03 -0.95 -0.32"}, "notes_on_the_results": {"doubts": ["F*, with the layer, moves an atom of the slab by about 1.77 Å, so it doesn't simply lie on the face as that was cut."]}, "run_times": ["a search for a fragment's layers with the learned potential PET-MAD (113 atoms): 4,293 s on 16 vCPUs (AMD EPYC).", "anneals by molecular dynamics, and relaxations with a learned potential, and not DFT (102 atoms): 101 s on one shared H100.", "relaxations with a learned potential, and not DFT, 2 runs (102 to 103 atoms): 2 s each on one shared H100.", "rev-vdW-DF2 relaxation of a slab in our DFT code, 10 runs (102 to 103 atoms): 96 to 323 s each on 16 vCPUs (AMD EPYC, Intel Xeon).", "rev-vdW-DF2 single point on a slab in our DFT code, with a search for lower electronic states, 5 runs (102 to 103 atoms): 18 to 469 s each on 16 vCPUs (AMD EPYC, Intel Xeon).", "a search for a fragment's poses with the learned potential PET-MAD (85 atoms): 71 s on 16 vCPUs (AMD EPYC).", "a search for a fragment's poses among spectators with the learned potential PET-MAD (103 atoms): 1,034 s on 16 vCPUs (AMD EPYC).", "r²SCAN+rVV10 single point on a slab in our DFT code, with a search for lower electronic states, 3 runs (102 to 103 atoms): 119 to 312 s each on 16 vCPUs (AMD EPYC, Intel Xeon).", "optB88-vdW single point on a slab in our DFT code, with a search for lower electronic states, 3 runs (102 to 103 atoms): 37 to 94 s each on 16 vCPUs (AMD EPYC, Intel Xeon).", "RPBE single point on a slab in our DFT code, with a search for lower electronic states, 3 runs (102 to 103 atoms): 36 to 88 s each on 16 vCPUs (AMD EPYC, Intel Xeon).", "rev-vdW-DF2 force constants of an adsorbate by finite differences in our DFT code (103 atoms): 68 s on 16 vCPUs (AMD EPYC)."]}